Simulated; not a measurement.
{"material": "Ce(111) on TiSi(001) (FeB structure)", "family": "metal films on ceramics with which they would react", "design": {"metal": "Ce(111)", "substrate": "TiSi(001)"}, "interface": "Ce(111) on TiSi(001) (FeB structure)", "metal_structure": "fcc", "model": "A clean film on a clean face, at 0 K. It is strained to a common cell with at least six of its atoms to a layer, and never to a smaller one or a multiple of that, even where the two lattices match, so it usually meets the face at many different sites. The work of adhesion is the work to part them, or twice the metal's surface energy if that is less. The contact angle follows from it by the Young–Dupré equation.", "method": "r²SCAN+rVV10 with PAW at 450 eV, in the DFT code. The learned potential PET-MAD searched for the face's reconstruction and the film's placing, and DFT relaxed the lowest that it found, with the ceramic's lower half held and the film's outer layers rigid. There is no dipole correction. Each material's crystal and surface energy, and an insulator's band edges, were calculated once beforehand, and aren't among this design's timed runs.", "check_against_measurements": {"summary": "This method failed its check. On 45 pairs that would react, changes in the work of adhesion were 1.3 J/m² from those of liquid drops, mostly read at second hand, where 0.45 was allowed and predicting none gives 0.94. Under half of the large changes had the right sign. The drops' works were divided by 0.78, for temperature. A real drop lies on the products of its reaction, while this film lies on the unreacted crystal. The angle was not scored, and the height and any barrier are unchecked.", "properties": {}}, "caution": "Some of these results are doubtful; see the notes after them.", "work_of_adhesion_J_per_m2": 2.87, "work_to_part_J_per_m2": 2.9, "work_to_part_before_sides_relax_J_per_m2": 3.2, "work_to_part_by_PET_MAD_J_per_m2": 2.55, "given_back_as_sides_relax_J_per_m2": {"film": 0.19, "ceramic": 0.11}, "contact_angle_degrees": 0, "metal_surface_energy_J_per_m2": 1.44, "ceramic_surface_energy_mean_of_both_faces_J_per_m2": 2.23, "first_layer_above_highest_ceramic_atom_angstrom": 2.16, "first_layer_to_nearest_ceramic_atom": {"Ce–Ti": {"least_angstrom": 2.98, "mean_angstrom": 3.22, "film_atoms": 8, "film_atoms_near_the_least": 7, "near_means_within_angstrom": 0.35}, "Ce–Si": {"least_angstrom": 2.86, "mean_angstrom": 3.02, "film_atoms": 8, "film_atoms_near_the_least": 8, "near_means_within_angstrom": 0.35}}, "in_the_top_angstrom_of_a_cell_of_the_bare_face": "2 Si and 1 Ti", "area_angstrom2": 70.6, "film_principal_strains": [-0.0068, -0.0385], "angle_as_laid_between_film_shortest_in_plane_bond_and_face_shortest_repeat_degrees": 30.8, "k_mesh": [4, 3, 1], "crystals": ["TiSi is indexed in Pnma, with a = 6.490 Å, b = 3.627 Å, c = 4.982 Å, as DFT relaxed it. It started from the Materials Project's entry mp-7092, which PET-MAD relaxed first."], "structure_relaxed_by_PET_MAD": {"cell_angstrom": [[-6.49, 0.0, 0.0], [0.0, -10.882, 0.0], [0.0, 0.0, 30.184]], "elements": ["Ti", "Ti", "Ti", "Si", "Si", "Si", "Si", "Si", "Si", "Ti", "Ti", "Ti", "Ti", "Ti", "Ti", "Si", "Si", "Si", "Si", "Si", "Si", "Ti", "Ti", "Ti", "Ti", "Ti", "Ti", "Si", "Si", "Si", "Si", "Si", "Si", "Ti", "Ti", "Ti", "Ti", "Ti", "Ti", "Si", "Si", "Si", "Si", "Si", "Si", "Ti", "Ti", "Ti", "Ce", "Ce", "Ce", "Ce", "Ce", "Ce", "Ce", "Ce", "Ce", "Ce", "Ce", "Ce", "Ce", "Ce", "Ce", "Ce", "Ce", "Ce", "Ce", "Ce", "Ce", "Ce", "Ce", "Ce", "Ce", "Ce", "Ce", "Ce", "Ce", "Ce", "Ce", "Ce"], "positions_angstrom": [[-5.133, -6.347, 5.613], [-5.133, -2.719, 5.613], [-5.133, -9.974, 5.613], [-3.449, -4.533, 5.5], [-3.449, -0.906, 5.5], [-3.449, -8.161, 5.5], [-0.272, -4.533, 6.439], [-0.272, -0.906, 6.439], [-0.272, -8.161, 6.439], [-2.139, -6.347, 6.701], [-2.139, -2.72, 6.701], [-2.139, -9.974, 6.701], [-4.405, -4.534, 7.97], [-4.405, -0.906, 7.97], [-4.405, -8.161, 7.97], [-6.224, -6.348, 8.013], [-6.224, -2.72, 8.013], [-6.224, -9.975, 8.013], [-2.959, -6.348, 9.078], [-2.959, -2.72, 9.078], [-2.959, -9.975, 9.078], [-1.141, -4.534, 9.159], [-1.141, -0.907, 9.159], [-1.141, -8.162, 9.159], [-5.332, -6.338, 10.459], [-5.333, -2.731, 10.462], [-5.349, -9.975, 10.445], [-3.498, -4.534, 10.483], [-3.532, -0.907, 10.539], [-3.531, -8.161, 10.533], [-0.27, -4.535, 11.577], [-0.279, -0.928, 11.577], [-0.279, -8.137, 11.576], [-2.12, -6.348, 11.712], [-2.12, -2.725, 11.717], [-2.135, -9.974, 11.724], [-4.324, -4.538, 12.815], [-4.391, -0.917, 12.973], [-4.393, -8.154, 12.956], [-6.172, -6.337, 13.174], [-6.177, -2.734, 13.169], [-6.216, -9.974, 13.008], [-3.08, -6.332, 14.289], [-3.073, -2.744, 14.301], [-3.121, -9.958, 14.294], [-1.328, -4.543, 13.931], [-1.332, -0.859, 13.972], [-1.318, -8.202, 13.977], [-6.912, -2.466, 16.284], [-5.592, -10.02, 15.816], [-7.085, -6.532, 16.326], [-5.187, -4.539, 15.692], [-10.202, -1.045, 16.583], [-8.176, -9.984, 16.915], [-10.433, -7.955, 16.55], [-8.871, -4.532, 16.857], [-8.61, -2.723, 19.356], [-6.966, -11.079, 19.147], [-8.6, -8.131, 19.318], [-6.717, -5.35, 19.201], [-5.28, -2.905, 19.096], [-10.513, -10.923, 19.121], [-5.438, -8.187, 18.894], [-10.098, -5.646, 19.112], [-10.215, -3.652, 22.016], [-8.592, -0.931, 22.016], [-10.215, -9.093, 22.016], [-8.592, -6.372, 22.016], [-6.97, -3.652, 22.016], [-5.347, -0.931, 22.016], [-6.97, -9.093, 22.016], [-5.347, -6.372, 22.016], [-6.97, -1.838, 24.684], [-5.347, -10.0, 24.684], [-6.97, -7.279, 24.684], [-5.347, -4.559, 24.684], [-10.215, -1.838, 24.684], [-8.592, -10.0, 24.684], [-10.215, -7.279, 24.684], [-8.592, -4.559, 24.684]]}, "structure_relaxed_by_DFT": {"cell_angstrom": [[-6.49, 0.0, 0.0], [0.0, -10.882, 0.0], [0.0, 0.0, 30.184]], "elements": ["Ti", "Ti", "Ti", "Si", "Si", "Si", "Si", "Si", "Si", "Ti", "Ti", "Ti", "Ti", "Ti", "Ti", "Si", "Si", "Si", "Si", "Si", "Si", "Ti", "Ti", "Ti", "Ti", "Ti", "Ti", "Si", "Si", "Si", "Si", "Si", "Si", "Ti", "Ti", "Ti", "Ti", "Ti", "Ti", "Si", "Si", "Si", "Si", "Si", "Si", "Ti", "Ti", "Ti", "Ce", "Ce", "Ce", "Ce", "Ce", "Ce", "Ce", "Ce", "Ce", "Ce", "Ce", "Ce", "Ce", "Ce", "Ce", "Ce", "Ce", "Ce", "Ce", "Ce", "Ce", "Ce", "Ce", "Ce", "Ce", "Ce", "Ce", "Ce", "Ce", "Ce", "Ce", "Ce"], "positions_angstrom": [[-5.133, -6.347, 5.613], [-5.133, -2.719, 5.613], [-5.133, -9.974, 5.613], [-3.449, -4.533, 5.5], [-3.449, -0.906, 5.5], [-3.449, -8.161, 5.5], [-0.272, -4.533, 6.439], [-0.272, -0.906, 6.439], [-0.272, -8.161, 6.439], [-2.139, -6.347, 6.701], [-2.139, -2.72, 6.701], [-2.139, -9.974, 6.701], [-4.405, -4.534, 7.97], [-4.405, -0.906, 7.97], [-4.405, -8.161, 7.97], [-6.224, -6.348, 8.013], [-6.224, -2.72, 8.013], [-6.224, -9.975, 8.013], [-2.959, -6.348, 9.078], [-2.959, -2.72, 9.078], [-2.959, -9.975, 9.078], [-1.141, -4.534, 9.159], [-1.141, -0.907, 9.159], [-1.141, -8.162, 9.159], [-5.347, -6.34, 10.468], [-5.342, -2.731, 10.468], [-5.363, -9.98, 10.457], [-3.502, -4.536, 10.482], [-3.53, -0.909, 10.53], [-3.534, -8.163, 10.542], [-0.284, -4.53, 11.582], [-0.307, -0.938, 11.579], [-0.3, -8.149, 11.586], [-2.114, -6.34, 11.689], [-2.14, -2.734, 11.711], [-2.149, -9.981, 11.707], [-4.339, -4.58, 12.801], [-4.402, -0.902, 12.915], [-4.412, -8.154, 12.951], [-6.214, -6.334, 13.164], [-6.167, -2.734, 13.209], [-6.242, -9.994, 13.02], [-3.011, -6.391, 14.225], [-3.206, -2.762, 14.243], [-3.125, -9.977, 14.242], [-1.334, -4.498, 13.963], [-1.343, -0.921, 13.998], [-1.266, -8.23, 14.041], [-6.367, -2.55, 16.386], [-5.612, -10.213, 15.806], [-7.308, -6.515, 16.484], [-5.061, -4.876, 15.679], [-9.802, -1.066, 16.624], [-8.161, -9.743, 16.853], [-10.414, -8.089, 16.532], [-8.918, -4.324, 16.841], [-8.428, -2.21, 19.261], [-6.684, -10.456, 19.118], [-8.568, -7.706, 19.257], [-6.818, -4.888, 19.221], [-5.187, -2.256, 18.891], [-10.07, -10.314, 19.329], [-5.386, -7.663, 19.002], [-10.226, -5.025, 19.113], [-10.114, -3.077, 21.913], [-8.492, -0.356, 21.913], [-10.114, -8.518, 21.913], [-8.492, -5.797, 21.913], [-6.869, -3.077, 21.913], [-5.247, -0.356, 21.913], [-6.869, -8.518, 21.913], [-5.247, -5.797, 21.913], [-6.869, -1.263, 24.581], [-5.247, -9.425, 24.581], [-6.869, -6.704, 24.581], [-5.247, -3.984, 24.581], [-10.114, -1.263, 24.581], [-8.492, -9.425, 24.581], [-10.114, -6.704, 24.581], [-8.492, -3.984, 24.581]]}, "work_of_adhesion_is_capped": "The calculated work to part is larger than the metal's own work of cohesion, so the work of adhesion is the latter. The work to part is the interface's, and a margin of under about 0.1 J/m² doesn't settle which would break first.", "notes_on_the_results": {"warnings": ["The first layer's atoms have moved sideways against one another by 0.7 Å in rms, so that layer has turned or rearranged under the rest of the film, and the results are for that structure. In PET-MAD this placing takes 2.55 J/m² to part, against a median of 2.55 for all 16.", "Relaxed from where they part, the two sides would give 2.99 J/m². The work to part is less, since a side lies lower when it's relaxed as it was first made.", "By PET-MAD's energies of known phases, these two would react, by 0.14 eV an atom. This is their contact before any new phase has grown."]}, "run_times": ["search of a film's placings with PET-MAD (80 atoms): 65 s on 16 vCPUs (AMD EPYC).", "r²SCAN+rVV10 relaxation of a slab, 6 runs (32 to 80 atoms): 1,726 to 5,111 s each on 16 vCPUs (AMD EPYC, Intel Xeon).", "r²SCAN+rVV10 relaxation of a slab, 2 runs (48 atoms): 66 to 70 s each on 16 vCPUs (AMD EPYC, Intel Xeon)."]}